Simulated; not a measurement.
{"formula": "Cr3RhN", "space_group": "Pm-3m", "property": "plasma frequency and Fermi velocity", "method": {"name": "r²SCAN", "program": "The DFT code and BoltzTraP2 26.3.1", "known_error": "In our tests on 28 metals, its plasma frequencies missed the measured ones by 13% in the median and were mostly too high, most of all in the magnets Fe and FeSn, at 1.7 and 2.6 times the measured."}, "notes": ["BoltzTraP2 interpolated the bands from 489 irreducible k-points. The sums over the Fermi surface are at 300 K, without spin–orbit coupling. The plasma frequency is Drude's, unscreened. All electrons are taken to have one mean free path λ, which isn't calculated. Correlations that make electrons heavier are left out.", "These are the figures of the magnetic order that is given, and can change much with that order.", "The remaining notes are on the crystal's structure and ground state.", "A non-collinear magnetic order, of which none was calculated, may be lower.", "r²SCAN can give a metal moments that are too large, or that the real one lacks, and can choose the wrong order.", "r²SCAN puts the magnetic metals Cr, Fe and Co too low in energy beside many of their compounds, so this crystal's energy above the hull may be too high."], "caution": "The crystal's structure or ground state is in some doubt; see the notes after the results.", "values": {"plasma_frequency_eV": 3.22, "rms_fermi_velocity_1e5_m_per_s": 2.58, "resistivity_times_mean_free_path_1e-16_ohm_m2": 13.6}, "structure": {"cell": {"a": 3.927}, "sites": [["Cr", "3c", 0, 0.5, 0.5], ["Rh", "1a", 0, 0, 0], ["N", "1b", 0.5, 0.5, 0.5]], "relaxed_in": "r²SCAN", "starting_structure": "a calculated one from the Materials Project"}, "ground_state": {"method": "r²SCAN", "program": "dft", "energy_above_hull_meV_per_atom": 69, "magnetic_order": "antiferromagnetic"}, "notes_on_the_results": {"notes": ["The remaining notes are on the crystal's structure and ground state.", "In its magnetic order, a distortion strains the crystal by up to 2.6%, which is averaged out in the structure that is given."]}, "run_times": {"this_property": ["r²SCAN single point with band energies, 5 runs (10 atoms, 9×9×9 k-mesh, spin-polarised): from 8 s (bands at 77 k-points) to 22 s (bands at 489 k-points) on 16 vCPUs (AMD EPYC), summing to 82 s.", "BoltzTraP2, band interpolation and Boltzmann transport, 3 runs (10 atoms, 18 bands): from 5 s (77 irreducible k-points) to 8 s (489 irreducible k-points) on 4 vCPUs (AMD EPYC), summing to 19 s.", "Together these used 23 vCPU-minutes."]}}